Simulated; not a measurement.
{"formula": "WO3", "space_group": "P-42_1m", "property": "point defect", "of": {"defect": "F on O's site", "site": ["O", "4e", 0.2437, 0.7437, 0.5093]}, "method": {"name": "r²SCAN supercell at one k-point, searched from several starting structures in PBEsol, relaxed in VASP, given its energies by single points in our DFT code, corrected for its size, and set against HSE06's band edges", "program": "VASP 6.6.1 for the supercells' structures, with our DFT code for their energies, our DFT code for the band edges and the permittivity, and pydefect 0.10.1 for the correction", "known_error": "Twenty donors' levels were 0.15 eV from measured ones on average, but the seven deeper than 0.1 eV were 0.4 off and the worst 1.4; formation energies were 0.5 eV off for Schottky and Frenkel pairs, nearly all in halides, and a like calculation of neutral oxygen vacancies was 0.8 eV off. All those tests but the oxygen vacancies' had VASP's energies for the supercells, and not our DFT code's. The cells weren't relaxed again in our DFT code, which would usually change the energies only slightly."}, "notes": ["Charges from +1 to −1 were calculated, in a supercell of 64 atoms whose images lie 10.7 Å apart. There, at one mean-value k-point, away from Γ, VASP relaxed nine defect structures with PBEsol, and then, with r²SCAN, the best at each charge that the defect held. A relaxation stops, often at its first step in the second functional, once it is predicted to gain under 4 meV more in the first or 8 meV in the second, and that gain is counted. One that runs out of steps may have up to 50 meV left. The size correction (after Kumagai and Oba) uses a static permittivity of 11 to 32 by axis. Of two sites it is on the one that is lowest at a charge of +1, by 0.09 eV in PBEsol. Its other charges were started only there, and on another site its levels may differ.", "F₂ and O₂ are taken as no richer than at 1000 K and 1 bar, and all else is at 0 K.", "Only the nearest neighbours are listed, so longer bonds may be left out. In such a compound of W, HSE06's gap may be too wide as well as too narrow, and the levels' depths err with it. The edges' error also passes into the formation energies of charged states, and of those with a shallow or localised carrier.", "The remaining notes are on the crystal's structure and ground state.", "The gap in r²SCAN is typically 20 to 30% too narrow, by our tests."], "caution": "Some of these results are doubtful; see the notes after them.", "structure": {"cell": {"a": 7.563, "c": 3.901}, "sites": [["W", "4e", 0.2309, 0.7309, 0.0599], ["O", "4e", 0.2437, 0.7437, 0.5093], ["O", "8f", 0.0057, 0.2509, 0.005]], "relaxed_in": "r²SCAN", "starting_structure": "a calculated one from the Materials Project"}, "values": {"host_band_gap_eV": 2.48, "stable_charges": [1, 0], "further_charges_may_be_stable": true, "transition_levels": [{"charges": "+1/0", "above_valence_band_eV": 2.47, "below_conduction_band_eV": 0.01, "kind": "shallow donor"}], "formation_energy_with_fermi_level_at_valence_band_top_eV": {"+1": -2.63, "0": -0.17}, "formation_energy_with_fermi_level_in_mid_gap_eV": -1.39, "growth_for_these_energies": {"favours_the_defect": "most", "chemical_potentials_from_elements_at_0_K_eV": {"F": -3.0, "O": -2.15}, "in_equilibrium_with": ["solid W₉O₂₆ (structure by analogy)", "solid WO₂F₂ from the Materials Project"]}}, "ground_state": {"method": "r²SCAN", "program": "our DFT code", "energy_above_hull_meV_per_atom": 0, "magnetic_order": "none"}, "notes_on_the_results": {"notes": ["The perfect crystal gains by a distortion that a defect or a carrier set off in another calculation, so it is probably unstable at 0 K, and these numbers are for the undistorted form.", "Its formation energy is below zero at every Fermi level, so either the crystal takes up this defect in bulk, or a competing phase that would limit it isn't listed.", "Aligned by the mean electrostatic potential, HSE06's valence-band top lies 0.67 eV below r²SCAN's, and its conduction-band bottom 0.28 eV above r²SCAN's, whose gap is 1.52 eV with the supercell's settings. These values leave out spin–orbit coupling, which narrows the ground state's gap by 0.07 eV. Unless it is said below, a deep level stays put while those edges move, so its depth changes by that edge's shift.", "The formation energies and levels are from single points in our DFT code with r²SCAN, at the same k-point, on the structures that VASP relaxed: the perfect cell's and the defect's at a charge of +1. The elements' energies are our DFT code's too, as the chemical potentials are. The structures, the spins, the orbitals that decide which states count and the band masses are VASP's. So are r²SCAN's own gap and band edges above.", "The level (+1/0) is shallow: no deeper state of its electron was found by a search that began in PBEsol, and a hydrogen-like model with a calculated band mass of 0.38 free-electron masses binds it by roughly 0.011 eV.", "At a charge of +1, it has 2 W at 2.05 to 2.18 Å, where O had 2 W at 1.76 to 2.15 Å.", "At a charge of −1 the extra electrons spread widely from each of the search's usual starting structures that settled in PBEsol, whose conduction band lies too low. So four distorted starting structures were relaxed again at a k-point where that band lies 0.44 eV higher. None gave a settled structure with those electrons localised in the gap. A DX centre isn't ruled out.", "Another form of this crystal is 4 meV per atom lower, so this one may be unstable to a distortion that this supercell can't hold."]}, "run_times": {"this_property": ["Our DFT code, r²SCAN single point, 3 runs: from 10 s (16 atoms, 54 k-points) to 40 s (64 atoms, 1 k-point) on 4 vCPUs, summing to 89 s.", "Our DFT code, HSE06 single point with band energies (16 atoms, 54 k-points, bands at 1 k-point): 31 s on 16 vCPUs (AMD EPYC).", "Our DFT code, r²SCAN single point with band energies (16 atoms, 108 k-points, bands at 4 k-points): 14 s on 4 vCPUs (AMD EPYC).", "Our DFT code, r²SCAN DFPT Γ-point phonons, permittivity and Born charges with their ground state (16 atoms, 72 k-points, further k-points of its own for the field's response): 56 s on 16 vCPUs (AMD EPYC).", "pydefect, finite-size charge corrections, 9 runs: 2 to 3 s each on 4 vCPUs (AMD EPYC), summing to 22 s.", "Its runs, timed or not, include those on the perfect crystal, and any on an element, but not those behind its hull of competing phases."]}}